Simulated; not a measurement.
{"series": "Knocking Hf, kicked with one shared ligand, off a rearranged form of amorphous HfO₂ with F, along the normal, after a modification (O replaced by 2 F)", "what_changes": "the coverage, and with it the site", "about": "These values are gathered from the members' own records, and the series may have further members that aren't given here. A pair of members is compared in the methods that have both. The methods disagree on it if two put it in opposite orders, each by more than any stated margin, and it's otherwise too close to tell if one is within that margin. Signs are counted likewise. A percentage is null where the mean size is within the margin. Agreement between methods doesn't show that they're right.", "quantities": [{"quantity": "the least kick that takes it off, in eV", "methods_and_checks": ["Molecular dynamics in r²SCAN in VASP, on few k-points, with each threshold found to within 3%. Where surfaces are compared, each has one site, chosen for its few bonds to the host, and beside a foreign atom if any is. It needn't be the easiest site. A group's atoms all get the same velocity, and the threshold for a recoil of just one of them could be quite different. A sample was searched again in other functionals. Three thresholds in r²SCAN were checked against electron-beam damage. A threshold's largest part is the energy to free an atom, which was checked by 24 elements' cohesive energies, without zero-point or spin–orbit terms. In r²SCAN those are a mean of 0.36 eV (6%) off, and the differences between elements 0.51 eV (25%), of which 94% have the right sign. The three thresholds meet the marks that were set beforehand, and those differences miss theirs, of 20%. Neither check has a surface of this sort, so it's unchecked."], "members": [{"member": "none: HfF from atom 87, with 7 bonds to F, Hf and O", "note": "HfF₃O leaves. It probably has to squeeze past another atom. After a weaker kick it comes back while moving fast sideways, and might then bounce off. Its own record lists doubts.", "r²SCAN": 25.2}, {"member": "2 in the cell, or 1.7 per nm²: HfF from atom 87, with 7 bonds to F, Hf and O", "note": "HfF₄ leaves. Its own record lists doubts.", "r²SCAN": 13.1}]}, {"quantity": "the frozen removal energy, in eV", "methods_and_checks": ["In VASP, on few k-points. The energy to take the kicked atoms far away with every atom frozen, theirs and the slab's, as single points on the r²SCAN structure. The slab and the free atoms are each neutral, and each the lowest that a few starting spins led to. The other methods start from r²SCAN's electronic states, and only rVV10 has long-range dispersion. Nothing relaxes, so it's more than a desorption energy. It can't be measured."], "members": [{"member": "none: HfF from atom 87, with 7 bonds to F, Hf and O", "note": "Its own record lists doubts.", "r²SCAN": 21.75, "r²SCAN+rVV10": 22.13, "PBEsol": 21.36, "RPBE": 18.91, "HSE06": 21.65}, {"member": "2 in the cell, or 1.7 per nm²: HfF from atom 87, with 7 bonds to F, Hf and O", "note": "Its own record lists doubts.", "r²SCAN": 21.75, "r²SCAN+rVV10": 22.15, "PBEsol": 21.27, "RPBE": 18.74, "HSE06": 21.77}], "agreement": {"margin": 0.1, "all methods": {"on_each_member's_sign": {"agree": 2, "disagree": 0}, "on_each_pair's_order": {"agree": 0, "disagree": 1}}, "r²SCAN+rVV10 against r²SCAN": {"on_each_member's_sign": {"agree": 2, "disagree": 0}, "on_each_pair's_order": {"agree": 0, "disagree": 0, "too_close_to_tell": 1}, "mean_difference": 0.39, "mean_absolute_difference_as_percent_of_the_mean_size": 1.8, "mean_absolute_difference_in_changes_between_members_as_percent_of_their_mean_size": null}, "PBEsol against r²SCAN": {"on_each_member's_sign": {"agree": 2, "disagree": 0}, "on_each_pair's_order": {"agree": 0, "disagree": 0, "too_close_to_tell": 1}, "mean_difference": -0.435, "mean_absolute_difference_as_percent_of_the_mean_size": 2.0, "mean_absolute_difference_in_changes_between_members_as_percent_of_their_mean_size": null}, "RPBE against r²SCAN": {"on_each_member's_sign": {"agree": 2, "disagree": 0}, "on_each_pair's_order": {"agree": 0, "disagree": 0, "too_close_to_tell": 1}, "mean_difference": -2.93, "mean_absolute_difference_as_percent_of_the_mean_size": 13.4, "mean_absolute_difference_in_changes_between_members_as_percent_of_their_mean_size": null}, "HSE06 against r²SCAN": {"on_each_member's_sign": {"agree": 2, "disagree": 0}, "on_each_pair's_order": {"agree": 0, "disagree": 0, "too_close_to_tell": 1}, "mean_difference": -0.04, "mean_absolute_difference_as_percent_of_the_mean_size": 0.3, "mean_absolute_difference_in_changes_between_members_as_percent_of_their_mean_size": null}}}]}